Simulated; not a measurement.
{"formula": "ZnPd3O6", "space_group": "Cmmm", "property": "dielectric response", "method": {"name": "r²SCAN perturbation theory, at 0 K", "program": "dft", "known_error": "In our tests against measurements, in r²SCAN, electronic permittivities over 5, in transition metals' compounds, were typically 16% too high (12 crystals), and static ones under 20 in those compounds were 13% off (10, mostly measured at room temperature)."}, "notes": ["The indices and the reflectance, at normal incidence, hold well below the gap and above the vibrations, and the polarisability is by Clausius and Mossotti's relation. A single permittivity is a mean over directions, and the single index and the reflectance follow from the mean electronic permittivity. The principal indices are listed lowest first, and the birefringence is their spread.", "Tensors have x along a and y in the plane of a and b, and a Born tensor is that of the atom at its site's listed position, with a row for each direction of the field. An element's sites are numbered in the structure's order.", "The listed frequencies are harmonic, at Γ and transverse, with each degenerate set given once. Stability away from Γ wasn't calculated.", "The remaining notes are on the crystal's structure and ground state.", "The gap of an oxide of Zn, Cd, In or tetravalent Sn in r²SCAN is often half the real one."], "caution": "Some of these results are doubtful; see the notes after them.", "values": {"static_permittivity": 18.8, "electronic_permittivity": 13.4, "ionic_permittivity": 5.42, "refractive_index": 3.66, "principal_refractive_indices": [3.483, 3.514, 3.952], "birefringence": 0.47, "reflectance_below_the_gap": 0.325, "electronic_polarisability_Å3_per_formula_unit": 21.1, "static_permittivity_tensor": [[17.0, 0, 0], [0, 17.5, 0], [0, 0, 21.8]], "electronic_permittivity_tensor": [[12.3, 0, 0], [0, 12.1, 0], [0, 0, 15.6]], "born_charges_e": [{"site": "Zn", "mean": 2.47, "tensor": [[1.86, 0, 0], [0, 3.47, 0], [0, 0, 2.09]]}, {"site": "Pd1", "mean": 0.31, "tensor": [[1.48, 0, 0], [0, 0.47, 0], [0, 0, -1.03]]}, {"site": "Pd2", "mean": 2.96, "tensor": [[2.1, 1.62, 0], [0.97, 1.42, 0], [0, 0, 5.35]]}, {"site": "O1", "mean": -1.66, "tensor": [[-2.93, 0, 0], [0, -1.37, 0], [0, 0, -0.69]]}, {"site": "O2", "mean": -1.34, "tensor": [[-0.42, 0.48, 0], [0.43, -1.01, 0], [0, 0, -2.6]]}], "infrared_active_frequencies_cm-1": [92, 126, 132, 168, 195, 235, 260, 297, 368, 405, 513, 521, 587, 610, 699, 732], "permittivity_that_each_adds": [0.87, 0.79, 1.42, 0.3, 0.06, 0.07, 0.04, 0.05, 0.14, 0.05, 0.1, 0.12, 0.46, 0.84, 0.09, 0.02], "other_optical_frequencies_cm-1": [155, 276, 283, 354, 471, 507, 520, 574, 596, 669, 717], "highest_polar_longitudinal_frequency_cm-1": 734}, "structure": {"cell": {"a": 7.117, "b": 9.905, "c": 3.112}, "sites": [["Zn", "2a", 0, 0, 0], ["Pd", "2b", 0.5, 0, 0], ["Pd", "4f", 0.25, 0.25, 0.5], ["O", "4j", 0, 0.15, 0.5], ["O", "8p", 0.2085, 0.3731, 0]], "relaxed_in": "r²SCAN", "starting_structure": "a calculated one from the Open Quantum Materials Database"}, "ground_state": {"method": "r²SCAN", "program": "dft", "energy_above_hull_meV_per_atom": 0, "magnetic_order": "none"}, "notes_on_the_results": {"notes": ["The k-mesh may be coarse for the vibrations. It wasn't refined further, since a small error in their forces would change the static permittivity by under 4%.", "The least direct gap is only 0.35 eV in r²SCAN, whose gaps are usually too narrow, so the electronic permittivity and the figures that grow with it may be too large. In our tests r²SCAN's ε∞ was 7% above measurement in GaAs, but 29% in Cu₂O, whose band edge has d states.", "Of the 5.42 that the ions add to the mean permittivity, 1.42 comes from the vibration at 132 cm⁻¹ (kinetic energy 59% Zn and 37% Pd), 0.87 from that at 92 cm⁻¹ (84% Zn and 13% Pd) and 0.84 from that at 610 cm⁻¹ (83% O and 17% Pd). The polar vibrations' mean frequency, weighted by what each adds and taken over inverse squares, is 146 cm⁻¹.", "The lowest optical vibration's kinetic energy is 84% Zn and 13% Pd, and the highest one's 87% O and 13% Pd.", "With so narrow a gap the electronic permittivity can be far off.", "The structure's symmetry forbids piezoelectricity."]}, "run_times": {"this_property": ["r²SCAN DFPT Γ-point phonons, permittivity and Born charges with their ground state (10 atoms, 360 k-points, further k-points of its own for the field's response): 1.8 min on 16 vCPUs (AMD EPYC)."]}}